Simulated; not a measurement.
{"formula": "Ag4HgGe2S7", "space_group": "Cc", "property": "point defect", "of": {"defect": "Sb on Ge's site", "site": ["Ge", "4a", 0.1385, 0.179, 0.7119]}, "method": {"name": "HSE06 supercell at one k-point, with the atoms held where r²SCAN left them after a search in PBEsol, and corrected for its size", "program": "VASP 6.6.1, with our DFT code for the band gap and the permittivities, and pydefect 0.10.1 for the correction", "known_error": "Twenty donors' levels were 0.13 eV from measured ones on average, but the eight deeper than 0.1 eV were 0.3 off and the worst 1.2."}, "notes": ["Charges from +1 to −1 were calculated, in a supercell of 84 atoms whose images lie 10.6 Å apart. There, at one mean-value k-point, away from Γ, VASP relaxed eleven defect structures with PBEsol, and then, with r²SCAN, the best at each charge that the defect held. A relaxation stops, often at its first step in the second functional, once it is predicted to gain under 4 meV more in the first or 8 meV in the second, and that gain is counted. One that runs out of steps may have up to 50 meV left. The size correction (after Kumagai and Oba) uses a static permittivity of 11.6 to 14.5 by axis. Of two sites it is on the one that is lowest at a charge of +1, by 0.09 eV in PBEsol. Its other charges were started only there, and on another site its levels may differ.", "Only the nearest neighbours are listed, so longer bonds may be left out.", "The remaining notes are on the crystal's structure and ground state.", "r²SCAN puts Cu's and Ag's filled d levels too high, so such a compound's gap is typically 0.6 to 1.1 eV too narrow, and can close."], "caution": "Some of these results are doubtful; see the notes after them.", "values": {"host_band_gap_eV": 1.62, "stable_charges": null, "transition_levels": [{"charges": "+1/-1", "above_valence_band_eV": null, "below_conduction_band_eV": null}]}, "structure": {"cell": {"a": 17.621, "b": 6.818, "c": 10.585, "beta": 92.79}, "sites": [["Ag", "4a", 0, 0.1067, 0], ["Ag", "4a", 0.0644, 0.2815, 0.3645], ["Ag", "4a", 0.2144, 0.3136, 0.0716], ["Ag", "4a", 0.2775, 0.1711, 0.4555], ["Hg", "4a", 0.4293, 0.1648, 0.186], ["Ge", "4a", 0.1385, 0.179, 0.7119], ["Ge", "4a", 0.3487, 0.3291, 0.7844], ["S", "4a", 0.0495, 0.3299, 0.8215], ["S", "4a", 0.1074, 0.1254, 0.1683], ["S", "4a", 0.1638, 0.3384, 0.5404], ["S", "4a", 0.2439, 0.1703, 0.8556], ["S", "4a", 0.3147, 0.3594, 0.2522], ["S", "4a", 0.3902, 0.1855, 0.6122], ["S", "4a", 0.4342, 0.2882, 0.9418]], "relaxed_in": "r²SCAN", "starting_structure": "a calculated one from the Materials Project"}, "ground_state": {"method": "r²SCAN", "program": "our DFT code", "energy_above_hull_meV_per_atom": 3, "magnetic_order": "none"}, "notes_on_the_results": {"notes": ["VASP then ran HSE06 on two of the defect's structures and on the perfect cell, with the atoms held. Those are the states that were stable in r²SCAN or might become so, and the hybrid hasn't tested any other charge. The valence-band top is the perfect cell's highest level, moved by r²SCAN's step from its k-point to the true top, and the gap of 1.6 eV is HSE06's by our DFT code. These values leave out spin–orbit coupling, which hardly changes the ground state's gap.", "As the Fermi level rises through the gap, the defect's charge seems to go from +1 to −1. (+1/−1) isn't settled: at a charge of 0, the search for a trapped electron found only one that has at most a quarter of its orbital on any one atom, and whose depth this method can't give. Such a carrier can still be a small polaron that one atom shares with its neighbours. By r²SCAN or r²SCAN+rVV10, with the self-interaction taken out, most that we examined had over two thirds of their orbital on seven atoms. Whatever that state's energy, the charges +1 and −1 cross 1.10 eV above the valence-band top and 0.52 eV below the conduction-band bottom, so the donor level is at least that deep. The charge of −1 may not be stable at all, since the state at a charge of 0 may lie lower.", "Counting from the valence-band top, the study from r²SCAN's energies, in the same gap, has (+1/−1) unsettled at 1.06 eV. Not all of that study's levels are settled.", "At a charge of +1, it has 4 S at 2.34 to 2.49 Å, where Ge had 4 S at 2.18 to 2.34 Å. At a charge of −1, it has 3 S at 2.43 to 2.51 Å, where Ge had 4 S at 2.18 to 2.34 Å (of which 1 S is now 3.14 Å away), and lies 0.3 Å off the site, and one S atom has moved 1.0 Å away from the defect's site."]}, "run_times": {"this_property": ["Our DFT code, HSE06 single point with band energies (28 atoms, 30 k-points, bands at 3 k-points): 9.1 min on 32 vCPUs (AMD EPYC).", "Our DFT code, r²SCAN single point with band energies (28 atoms, 30 k-points, bands at 4 k-points): 18 s on 16 vCPUs (AMD EPYC).", "Our DFT code, r²SCAN DFPT Γ-point phonons, permittivity and Born charges with their ground state (28 atoms, 45 k-points, 144-point k-mesh for the density and further k-points of its own for the field's response): 14 min on 16 vCPUs (AMD EPYC).", "Our DFT code, r²SCAN DFPT Γ-point phonons with their ground state (28 atoms, 162 k-points): 23 min on 16 vCPUs (AMD EPYC).", "pydefect, finite-size charge corrections, 20 runs: 2 to 7 s each on 4 vCPUs, summing to 63 s.", "Its runs, timed or not, include those on the perfect crystal, and the semilocal search for the defect's structures."]}}